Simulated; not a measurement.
{"formula": "SrAg2Te2", "space_group": "Pnma", "property": "Bader charges", "method": {"name": "r²SCAN+rVV10, with Bader's analysis of the density", "program": "our DFT code", "known_error": "In our tests on over 100 crystals, our DFT code's and VASP's mean charges of an element differed by 0.01 e in the median, and by about 0.3 e at most, in perchlorates, where our DFT code's match a calculation with all the electrons."}, "notes": ["A Bader charge is not an oxidation state: in a salt it's usually smaller, and in an alloy it also counts how the atoms share the space.", "Our own script averages the atoms' charges, and gives any maximum of the density on a bond between two like atoms of a non-metal or metalloid to those atoms.", "The values leave out spin–orbit coupling.", "The remaining notes are on the crystal's structure and ground state.", "r²SCAN+rVV10 puts Cu's and Ag's filled d levels too high, so such a compound's gap is typically 0.6 to 1.1 eV too narrow, and can close.", "With spin–orbit coupling a gap in r²SCAN+rVV10 is usually too narrow, so it needn't be nearer the real one than the gap without."], "caution": "The crystal's structure or ground state is in some doubt; see the notes after the results.", "values": {"mean_charges_e": {"Ag": 0.07, "Sr": 1.51, "Te": -0.82}, "mean_basin_volumes_Å3": {"Ag": 21.6, "Sr": 21.3, "Te": 38.5}}, "structure": {"cell": {"a": 10.874, "b": 4.522, "c": 11.517}, "sites": [["Ag", "4c", 0.0461, 0.25, 0.056], ["Ag", "4c", 0.0584, 0.25, 0.5623], ["Sr", "4c", 0.2566, 0.25, 0.2963], ["Te", "4c", 0.302, 0.25, 0.0088], ["Te", "4c", 0.485, 0.25, 0.6987]], "relaxed_in": "r²SCAN+rVV10", "starting_structure": "a guess, made by putting other elements into another crystal's structure, and relaxing or resizing it with learned potentials"}, "ground_state": {"method": "r²SCAN+rVV10", "program": "our DFT code", "energy_above_hull_meV_per_atom": 44, "magnetic_order": "none"}, "notes_on_the_results": {"notes": ["The remaining notes are on the crystal's structure and ground state.", "Another structure of this formula, one from OQMD in space group P-3m1, lies 23 meV per atom below the crystal.", "The ground state's band edges weren't searched for again with spin–orbit coupling, so its gap with that may be too wide."]}, "run_times": {"this_property": ["Our DFT code, r²SCAN+rVV10 single point with Bader charges (20 atoms, 72 k-points): 17 s on 16 vCPUs (AMD EPYC)."]}}